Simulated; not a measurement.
{"formula": "PtSi3P2", "space_group": "P1", "property": "lattice thermal conductivity", "of": {"temperature_K": 600}, "method": {"name": "the phonons' Boltzmann equation with three-phonon, four-phonon and isotope scattering, and wave-like tunnelling between branches, on forces from r²SCAN", "program": "The DFT code, phono3py 4.13 and FourPhonon 1.3, with our own scripts for the force constants", "known_error": "In our test of r²SCAN near 300 K on 44 crystals that are bonded in three dimensions, it lay typically 13% above single crystals' measured values and 50% above polycrystals', and one in ten was off by a factor of 2."}, "notes": ["The crystal is taken as perfectly ordered, and any mixing of its elements on one kind of site, as in a solid solution, would usually lower the conductivity, and greatly if their masses differ widely.", "The conductivity is a mean over directions, for the perfect lattice as it is at 0 K, whether or not that survives to this temperature.", "The force constants were fitted to the forces in 296 randomly displaced supercells, with Born charges found by perturbation theory with r²SCAN.", "The strongest bonds set the cubic forces' share, which says little of a loosely held atom.", "The carriers' medians are weighted by the heat that each mode carries, and that of the free path needn't be the product of the other two. These medians follow whichever modes still carry the heat, so more scattering can raise them.", "Branches are counted from the lowest at each wavevector.", "The phonons' mesh has 693 wavevectors, and a listed mode's share of the heat is that of all its equivalent wavevectors together. The modes nearest Γ also stand for the longer waves that the mesh misses, so their shares, and those of the lowest frequencies, depend on the mesh.", "Tunnelling between branches is in the conductivity, and is left out of the shares of the heat and of the medians.", "The grains' walls are taken to scatter every phonon. The values by axis within one grain have the bulk crystal's tunnelling.", "An element's sites are numbered in the order in which the structure lists them.", "Wavevectors q are in the reciprocal axes of the conventional cell.", "The values leave out spin–orbit coupling."], "structure": {"cell": {"a": 4.868, "b": 5.502, "c": 8.104, "alpha": 91.51, "beta": 93.48, "gamma": 108.03}, "sites": [["Pt", "1a", 0, 0, 0], ["Pt", "1a", 0.1471, 0.283, 0.442], ["Si", "1a", 0.2045, 0.7375, 0.8379], ["Si", "1a", 0.3245, 0.0389, 0.2457], ["Si", "1a", 0.5012, 0.3092, 0.6743], ["Si", "1a", 0.7083, 0.6155, 0.1107], ["Si", "1a", 0.8134, 0.2471, 0.1961], ["Si", "1a", 0.8156, 0.8932, 0.5152], ["P", "1a", 0.339, 0.403, 0.9203], ["P", "1a", 0.4431, 0.682, 0.3273], ["P", "1a", 0.6423, 0.9778, 0.7593], ["P", "1a", 0.9427, 0.5554, 0.6046]], "relaxed_in": "r²SCAN", "starting_structure": "a calculated one from the Materials Project"}, "values": {"conductivity_W_per_m_K": 13, "conductivity_by_axis_W_per_m_K": {"a": 12, "b": 13, "c": 12}, "principal_conductivities_W_per_m_K": [11, 13, 13], "isotopically_pure_conductivity_W_per_m_K": 13, "conductivity_in_100_nm_grains_W_per_m_K": 5.3, "conductivity_by_axis_within_one_100_nm_grain_W_per_m_K": {"a": 5.3, "b": 5.7, "c": 5.1}, "frequency_below_which_heat_is_carried_in_100_nm_grains_cm-1": {"50%": 79, "90%": 169}, "percent_of_heat_by_the_lowest_three_branches_in_100_nm_grains": 79, "lattice_thermal_diffusivity_mm2_per_s": 5.5, "isochoric_heat_capacity_MJ_per_m3_K": 2.29, "heat_carriers": {"median_free_path_nm": 170, "median_speed_km_per_s": 3.6, "median_lifetime_ps": 43, "percent_of_heat_capacity_that_carries_half_the_heat": 0.5}, "frequency_below_which_heat_is_carried_cm-1": {"50%": 58, "90%": 104}, "percent_of_heat_by_frequency_cm-1": {"0 to 40": 25, "40 to 60": 27, "60 to 80": 23, "80 to 100": 14, "100 to 120": 6, "120 to 140": 1, "over 140": 5}, "percent_of_heat_by_branch": {"1": 43, "2": 26, "3": 21, "4": 3, "5": 2, "6": 1, "7 to 36": 4}, "modes_that_carry_the_most_heat": [{"branch": 1, "at": "q = (0, 0, 1/7)", "equivalent_wavevectors": 2, "frequency_cm-1": 23, "speed_km_per_s": 4.7, "lifetime_ps": 180, "percent_of_heat": 2.9}, {"branch": 3, "at": "q = (1/11, 0, 0)", "equivalent_wavevectors": 2, "frequency_cm-1": 41, "speed_km_per_s": 6.2, "lifetime_ps": 82, "percent_of_heat": 2.6}, {"branch": 3, "at": "q = (0, 0, 1/7)", "equivalent_wavevectors": 2, "frequency_cm-1": 38, "speed_km_per_s": 6.3, "lifetime_ps": 72, "percent_of_heat": 2.2}, {"branch": 3, "at": "q = (0, 1/9, 0)", "equivalent_wavevectors": 2, "frequency_cm-1": 49, "speed_km_per_s": 6.6, "lifetime_ps": 51, "percent_of_heat": 2.0}, {"branch": 1, "at": "q = (1/11, 0, 0)", "equivalent_wavevectors": 2, "frequency_cm-1": 26, "speed_km_per_s": 4.8, "lifetime_ps": 99, "percent_of_heat": 1.9}, {"branch": 1, "at": "q = (1/11, 0, −1/7)", "equivalent_wavevectors": 2, "frequency_cm-1": 27, "speed_km_per_s": 3.2, "lifetime_ps": 250, "percent_of_heat": 1.9}, {"branch": 1, "at": "q = (0, 1/9, 0)", "equivalent_wavevectors": 2, "frequency_cm-1": 26, "speed_km_per_s": 3.8, "lifetime_ps": 140, "percent_of_heat": 1.9}, {"branch": 3, "at": "q = (1/11, −1/9, 0)", "equivalent_wavevectors": 2, "frequency_cm-1": 54, "speed_km_per_s": 6.3, "lifetime_ps": 45, "percent_of_heat": 1.6}], "heat_capacity_weighted_anharmonic_linewidth_percent_of_frequency": 0.84, "cubic_forces_at_classical_thermal_displacements_percent_of_harmonic": 19, "four_phonon_percent_of_heat_carrying_phonons_scattering": 5, "tunnelling_percent_of_conductivity": 1}, "ground_state": {"method": "r²SCAN", "program": "dft", "energy_above_hull_meV_per_atom": 0, "magnetic_order": "none"}, "notes_on_the_results": {"notes": ["The direction of the lowest principal value lies 43° from the normal to b and c.", "The conductivity would be 5% higher without four-phonon scattering, and unchanged in the relaxation-time approximation.", "Our own correction for the longest sound waves, which phono3py's mesh samples poorly, gives 16% of the conductivity.", "By the fitted force constants, the lowest optical mode at Γ is 114 cm⁻¹, with 88% of its kinetic energy on Pt (44% on Pt2 and 43% on Pt1); and the lowest mode of the waves that double the cell, at q = (0, 0, 1/2), is 73 cm⁻¹, with 70% of its kinetic energy on Pt (43% on Pt2 and 27% on Pt1) and 21% on Si.", "A separate calculation of its harmonic spectrum, by frozen waves, found no imaginary mode at its own wavevectors.", "The remaining notes are on the crystal's structure and ground state.", "At its size, the gap in r²SCAN is typically 20 to 40% too narrow, by our tests, and can be under half the real one."]}, "run_times": {"this_property": ["Drawing of randomly displaced supercells: 4 s on 4 vCPUs (Intel Xeon).", "r²SCAN single point, 196 runs: from 7 s (48 atoms, 2×2×2 k-mesh) to 29 s (60 atoms, 18 k-points) on 16 vCPUs, summing to 40 min.", "r²SCAN single point, 104 runs: from 13 s (36 atoms, 2×2×2 k-mesh) to 29 s (36 atoms, 12 k-points) on 4 vCPUs (AMD EPYC), summing to 35 min.", "r²SCAN DFPT permittivity and Born charges with their ground state (12 atoms, 120 k-points, further k-points of its own for the field's response): 74 s on 16 vCPUs (AMD EPYC).", "phono3py and FourPhonon, phonon Boltzmann transport with three-phonon scattering and randomly sampled four-phonon processes, after a fit of force constants to given forces (12 atoms, 693 three-phonon q-points): 20 min on 16 vCPUs (AMD EPYC).", "Together these used 19 vCPU-hours."]}}